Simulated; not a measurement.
{"subject": "Segregation of O as an interstitial to the coincidence interface of RuAl(110) with N-terminated TiN(111)", "series": ["Guests as interstitials at the coincidence interface of RuAl(110) with N-terminated TiN(111), in which the guest changes", "O as an interstitial at the interfaces of RuAl (CsCl type), in which the other material or the faces that meet changes"], "method": "Plane-wave PAW r²SCAN, at a cutoff of 540 eV, with no spin–orbit coupling, zero-point energy or entropy. The periodic cell has 303 sites and one guest for every 1.64 nm² of the interface, 8.9 Å from its images. Its size is fixed, and its second interface, whose atoms are held, is 12.1 Å away across the RuAl. The learned potential PET-MAD proposed forms at the interface from 66 starts. r²SCAN relaxed 6 of those forms, mostly the likeliest to be lowest. The perfect crystal, in a cell of 128 sites, was searched likewise. Throughout, the perfect crystal included, the guest is an added atom. It may prefer another sort of site, which isn't compared here. A guest beside a vacancy wasn't tried, and a large one may lie lower there. Nor was it tried on the sites of the TiN or inside that, where it may lie lower. Relaxations ran to 0.015 eV/Å, looser than the program's default, on 3 k-points with a Gaussian smearing of 0.25 eV. Each energy is a single point on 18 k-points, at a smearing of 0.15 eV, with a search for lower electronic states, extrapolated to no smearing. In those the program solves a few k-points and interpolates to the rest, which isn't its default, and the search's trials take a coarser mesh. The other cells' meshes are about as dense. The other methods are such single points on r²SCAN's lowest structures, scaled to their own volume of RuAl: PBEsol (510 eV, lengths × 0.9975) and RPBE (510 eV, lengths × 1.0131). Neighbours are an element's atoms up to 1.25 times as far as its nearest. A segregation energy is a form's energy less that of the guest's lowest form in the perfect crystal, so a negative one means that the interface binds it. Whether the guest would dissolve or precipitate isn't tested.", "known_errors": "In our tests on 6 cases at interfaces, twice the area moved the lowest segregation energy by 0.04 eV on average (8% of the mean size, and at most 0.11 eV), and the change in the work of separation by 0.07 eV on average (8% of the mean size, and at most 0.18 eV). Harder searches on other potentials found a form over 0.05 eV lower, in the bulk or at the interface, in none of 20 random cases, and on the faces in 4 of 20. None of those tests had a compound wire or SiO2. An added guest in a conducting compound has many forms. ", "lab_check": "Too few measurements could be compared to pass or fail our segregation energies at interfaces. Against the only one, a loosely measured enthalpy at Al's interface with Al₂O₃, r²SCAN bound the guest too weakly, by 57% of the measured size.", "clean_interface": {"method": "r²SCAN", "surface_cells_of_wire_and_partner": [13, 21], "angle_between_their_shortest_lattice_vectors_deg": 11.3, "wire_strain_percent": 0, "partner_principal_strains_percent": [1.7, -1.2], "wire_thickness_A": 12.1, "partner_thickness_A": 8.9, "wire_atoms_in_a_full_layer": 26, "wire_atoms_added_at_the_interface": 0, "wires_outer_layers": [{"atoms": 26, "spacing_from_the_partners_first_layer_A": 1.68}], "pairs_across_the_interface": {"Al-N": {"shortest_A": 1.88, "within_2.3_A": {"pairs_per_nm2": 9.2, "mean_A": 2.01}}, "Al-Ti": {"shortest_A": 2.77, "within_3.37_A": {"pairs_per_nm2": 12.8, "mean_A": 3.13}}, "Ru-N": {"shortest_A": 1.94, "within_2.6_A": {"pairs_per_nm2": 14.1, "mean_A": 2.15}}, "Ru-Ti": {"shortest_A": 2.65, "within_3.67_A": {"pairs_per_nm2": 20.2, "mean_A": 3.22}}}, "work_of_separation_J_m2": 2.64, "work_of_parting_one_layer_within_the_wire_J_m2": 4.56, "found_by": "learned potentials' searches over translations and the number of the wire's formula units, with the lowest forms relaxed in r²SCAN. The orientation and termination were chosen, and the interface was kept sharp."}, "in_the_perfect_crystal": [{"form": "interstitial", "r²SCAN": {"nearest_site_of_the_clean_cell_A": 1.49, "guest_to_neighbours_A": {"Al": [1.81, 1.81], "Ru": [2.15, 2.15, 2.15, 2.15]}, "guest_Voronoi_volume_A3": 8.4, "largest_move_of_the_host_A": 0.32, "guest_Bader_charge_e": -1.45}}], "at_the_interface": [{"form": "interstitial, 1.0 Å from the plane", "such_places_per_nm2": 0.61, "r²SCAN": {"nearest_site_of_the_clean_cell_A": 1.51, "guest_to_neighbours_A": {"Al": [1.77, 1.77], "Ru": [2.03, 2.16, 2.17]}, "guest_Voronoi_volume_A3": 8.8, "largest_move_of_the_host_A": 0.28, "guest_Bader_charge_e": -1.45, "segregation_energy_eV": -0.61}}, {"form": "interstitial, 1.0 Å from the plane", "such_places_per_nm2": 0.61, "r²SCAN": {"nearest_site_of_the_clean_cell_A": 1.48, "guest_to_neighbours_A": {"Al": [1.77, 1.77], "Ru": [2.03, 2.16, 2.18]}, "guest_Voronoi_volume_A3": 8.8, "largest_move_of_the_host_A": 0.31, "guest_Bader_charge_e": -1.45, "segregation_energy_eV": -0.54}}, {"form": "interstitial, 1.6 Å from the plane", "such_places_per_nm2": 0.61, "r²SCAN": {"nearest_site_of_the_clean_cell_A": 1.46, "guest_to_neighbours_A": {"Al": [1.82, 1.86], "Ru": [2.1, 2.22, 2.24, 2.33]}, "guest_Voronoi_volume_A3": 9.1, "largest_move_of_the_host_A": 0.38, "guest_Bader_charge_e": -1.47, "segregation_energy_eV": -0.16}}, {"form": "interstitial, 1.6 Å from the plane", "such_places_per_nm2": 0.61, "r²SCAN": {"nearest_site_of_the_clean_cell_A": 1.53, "guest_to_neighbours_A": {"Al": [1.82, 1.84], "Ru": [2.1, 2.22, 2.24, 2.4]}, "guest_Voronoi_volume_A3": 9.1, "largest_move_of_the_host_A": 0.33, "guest_Bader_charge_e": -1.48, "segregation_energy_eV": -0.13}}, {"form": "interstitial, 1.0 Å from the plane", "such_places_per_nm2": 0.61, "r²SCAN": {"nearest_site_of_the_clean_cell_A": 1.46, "guest_to_neighbours_A": {"Al": [1.77, 1.77], "Ru": [2.02, 2.15, 2.17]}, "guest_Voronoi_volume_A3": 8.6, "largest_move_of_the_host_A": 0.34, "guest_Bader_charge_e": -1.44, "segregation_energy_eV": -0.11}}, {"form": "interstitial, 1.2 Å from the plane", "such_places_per_nm2": 0.61, "r²SCAN": {"nearest_site_of_the_clean_cell_A": 1.46, "guest_to_neighbours_A": {"Al": [1.79, 1.8], "Ru": [1.97, 2.05]}, "guest_Voronoi_volume_A3": 9.1, "largest_move_of_the_host_A": 0.36, "guest_Bader_charge_e": -1.47, "segregation_energy_eV": 0.11}}], "lowest_form": {"segregation_energy_eV": {"r²SCAN": -0.61, "PBEsol": -0.55, "RPBE": -0.64}, "agreement": "The methods agree on the sign. In r²SCAN, PBEsol and RPBE the interface binds the guest. They span 0.09 eV, or 14% of the largest."}, "cohesion": {"method": "The cell is parted between its two materials by 13 Å of vacuum, with a dipole correction, and relaxed. The change in the work of separation is the guest's energy on the faces less that in its lowest form at the interface (Rice and Wang's measure), so a positive one strengthens it and a negative one embrittles it. This is ideal brittle parting, with no plasticity, and it matters only as far as the guest gathers there. r²SCAN relaxed 7 forms on the faces, all but one from the potential. The two materials stay joined at the cell's second interface.", "lab_check": "This sort missed its lab check, of the sign of a guest's effect on adhesion. With the guest in the lowest form that counted on either face, r²SCAN (in some cases r²SCAN+rVV10) had the right sign in 12 of 13 cases where it lowers a measured adhesion, and in 6 of 11 where it raises one (3 of 11 before we found values on oxides' faces unsound, and stopped counting them). With the guest kept on the wire's face those were 9 of 13 and 9 of 11. Most of the measurements are loose, and a bare face can be far more reactive than a real one.", "doubts": ["Some of these results are doubtful; see the notes after them."], "with_the_guest_on_the_face_of_the_wire": {"form": "added, 1.1 Å beyond the outermost plane of the face of RuAl", "r²SCAN": {"guest_to_neighbours_A": {"Al": [1.79], "Ru": [2.01, 2.01]}, "largest_move_of_the_host_A": 0.18, "guest_Bader_charge_e": -1.22, "change_in_work_function_eV": 0.06, "segregation_energy_eV": -2.23}, "change_in_work_of_separation_eV_per_guest": {"r²SCAN": -1.62, "PBEsol": -1.85, "RPBE": -1.81}, "at_this_coverage": {"r²SCAN": {"J_m2": -0.16, "percent_of_the_clean_work": -6.0}}, "agreement": "The methods agree on the sign. In r²SCAN, PBEsol and RPBE it lowers the work of separation of the interface. They span 0.23 eV, or 12% of the largest."}, "with_the_guest_on_the_face_of_the_other_material": {"form": "added, on an atom of Ti that has come out through the N layer of the face of TiN", "r²SCAN": {"guest_to_neighbours_A": {"Ti": [1.62]}, "largest_move_of_the_host_A": 1.74, "guest_Bader_charge_e": -0.87, "change_in_work_function_eV": 0.53, "segregation_energy_eV": 0.17}, "change_in_work_of_separation_eV_per_guest": {"r²SCAN": 0.77, "PBEsol": 1.14, "RPBE": 0.03}, "at_this_coverage": {"r²SCAN": {"J_m2": 0.08, "percent_of_the_clean_work": 2.9}}, "agreement": "In r²SCAN and PBEsol it raises the work of this parting, which isn't the easiest. In RPBE the value is within 0.05 eV of zero. They span 1.11 eV, or 97% of the largest."}, "notes_on_the_results": {"doubts": ["In r²SCAN, on the faces, the cell without the guest is magnetic, which may be an artefact."]}}, "structure": {"about": "The lowest form at the interface, relaxed in r²SCAN, in Å, from the guest outwards. The interface is normal to z.", "cell": [[-2.983, 8.436, 0.0], [-17.896, -4.218, 0.0], [0.043, -0.632, 20.997]], "atoms": "O 0.00 0.00 0.00; Al 1.75 -0.05 0.22; Al -1.76 0.06 0.23; Ru -0.02 0.04 -2.03; Ru -0.09 -2.16 -0.02; Ru 0.06 2.17 0.01; N -1.49 0.14 2.08; N 1.52 -0.41 2.06; Ti -0.14 -0.92 3.00; N 0.46 2.45 1.99; Al 1.58 -2.08 -1.99; N -0.45 -2.60 1.96; Al -1.57 -2.06 -2.05; Al -1.60 2.17 -1.98; Al 1.54 2.15 -2.05; Ru 2.99 0.03 -1.94; Ru -3.03 0.06 -1.92; Ti -1.19 1.91 2.82; Ti 1.78 1.30 2.91; Ru 3.05 2.10 0.13; Ru -3.09 -2.06 0.09; Ru 3.06 -2.13 0.19; Ru -3.11 2.17 0.22; N 0.17 0.74 4.27; Al 1.52 0.05 -4.07; Ti 2.84 -1.55 2.93; N 3.46 1.74 2.00; Al -1.56 0.04 -4.07; Ti -3.15 -0.34 3.00; N -2.47 3.16 1.90; Al -1.58 -4.14 0.13; Al 1.53 4.18 0.13; N -3.48 -2.00 2.00; Al 1.52 -4.22 0.31; Al 4.50 0.03 0.06; N 2.48 -3.26 1.89; Ru 0.00 -2.05 -4.05; Ru 0.00 -4.15 -1.87; Al -4.56 0.03 0.08; Ru -0.03 2.14 -4.05; Ru -0.02 4.23 -1.89; Ti -2.12 -3.08 2.89; N -4.35 0.81 1.81; Ti 0.85 -3.70 3.03; N -1.81 -1.50 4.27; N 4.47 -1.04 1.69; N 1.18 -2.07 4.27; Ti 0.81 4.09 3.03; N -2.82 1.36 4.23; N 3.16 0.12 4.25; Al 4.47 -2.08 -1.98; Al 4.50 2.16 -1.98; Al -4.53 -2.06 -2.02; Al -4.52 2.17 -1.95; Ru 2.99 -2.07 -4.07; Ru -3.03 -2.07 -4.09; Ru -3.01 -4.17 -1.93; Ru 2.99 2.17 -4.08; Ru -3.02 2.16 -4.07; N 2.45 4.63 1.80; Ru 2.98 4.27 -1.91; N -0.82 3.54 4.25; N 2.16 2.94 4.24; Ti -4.12 2.49 2.86; Ti 4.79 0.66 2.96; Ti -1.48 0.18 5.47; N -2.47 -4.78 1.81; Ti 1.54 -0.42 5.46; Ti 3.77 3.46 2.89; Al -1.50 -4.16 -4.03; Ti 0.49 2.40 5.46; Al 4.48 0.05 -4.03; Al 1.46 4.25 -4.04; Al -4.52 0.05 -4.03; Al -1.50 4.26 -4.04; N -0.83 -4.28 4.24; Ti -0.50 -2.60 5.49; Al -4.55 -4.13 0.03; Ru -0.02 0.05 -6.16; Al 4.50 4.24 0.07; Ru 5.98 0.03 -1.86; Ru -6.03 0.08 -1.88; Ru 5.96 -2.14 0.32; Ru -6.00 -2.07 0.12; Ru 5.97 2.19 0.23; Ti -5.15 -2.50 2.89; N -4.81 -0.87 4.21; N 4.15 -2.66 4.21; Ru -6.08 2.25 0.31; Al -1.50 -2.06 -6.16; Al 1.50 -2.06 -6.16; Ti -2.47 3.01 5.44; Al 1.46 2.15 -6.17; Al -1.50 2.16 -6.18; Ti 3.49 1.81 5.45; N -3.82 -3.70 4.18; N -0.16 -0.94 6.70; Ti -3.49 -2.00 5.45; Ti 2.50 -3.19 5.47; Ti -6.15 0.28 2.97; N 6.48 1.08 1.88; Ru 2.98 0.05 -6.15; N -6.46 -1.32 1.90; Ru -3.02 0.05 -6.17; Ti 5.82 -2.16 2.97; N 5.42 3.91 1.78; N -1.15 1.86 6.66; N 5.14 2.33 4.19; N 1.83 1.29 6.67; Ti -4.48 0.81 5.42; Ti 4.50 -1.02 5.42; N -5.51 -4.23 1.74; Ti -4.11 -5.34 2.80; Al -4.52 -4.17 -4.04; Al 4.45 4.27 -4.04; N -5.80 1.97 4.14; Al 7.39 0.04 0.23; N -3.16 -0.37 6.68; N 2.83 -1.53 6.67; Ru 0.00 -4.16 -6.15; N 6.12 -0.49 4.20; Ru 5.94 -2.06 -4.05; Al -7.48 0.01 0.18; Ru -0.01 4.26 -6.18; Ru 5.96 2.16 -4.03; Ru -6.02 -2.05 -4.05; Ru -5.99 2.16 -4.04; Ti 2.50 4.64 5.42; Ru -6.03 -4.19 -1.93; Ru 5.96 4.30 -1.91; Ti -2.48 -4.83 5.37; N -2.14 -3.13 6.64; N 0.85 -3.77 6.67; N -7.47 1.33 1.69; N 7.47 -1.52 1.69; N 4.15 5.14 4.16; N 0.84 4.07 6.65; Ti 6.74 2.85 2.86; Al 4.47 -2.06 -6.18; Al 4.46 2.16 -6.16; Al -4.53 -2.06 -6.18; Al -4.49 2.17 -6.18; Al 7.41 -2.07 -1.97; Ti 0.21 0.74 7.91; Al 7.43 2.17 -1.90; Ru -3.01 -4.16 -6.13; Al -7.48 2.17 -1.95; Al -7.52 -2.06 -1.94; Ru 2.95 4.27 -6.16; N -4.15 2.48 6.62; N 4.81 0.68 6.66; Ti 1.16 -2.11 7.91; Ti 7.78 0.07 2.97; Al 1.46 0.06 -8.23; Ti -1.85 -1.49 8.02; Al -1.51 0.04 -8.25; N 3.82 3.49 6.63; Ti -2.81 1.33 7.85; Al 7.43 0.05 -4.03; Ti 3.16 0.14 7.88; Ti 6.45 1.18 5.40; Al -7.49 0.06 -4.02; Ru 0.01 -2.03 -8.27; Ti -6.48 -1.40 5.38; N -6.82 -3.07 4.15; Ru 5.95 0.06 -6.15; Ru -5.99 0.06 -6.15; Al 7.49 4.22 0.15; Ru -0.02 2.14 -8.34; Al -7.55 -4.13 0.09; Ti 5.80 5.68 2.94; Ti 5.47 4.02 5.38; N -5.14 -2.54 6.57; Ti -5.47 -4.23 5.33; Ti -0.81 3.51 7.97; Ti 2.21 2.96 7.96; Ti -8.13 -1.91 2.85; N -7.80 -0.25 4.16; Ti -7.12 -4.72 2.91; N -6.15 0.25 6.61; Ru -3.02 -2.06 -8.28; Ru 2.95 2.14 -8.29; Ru 2.99 -2.02 -8.31; N 5.82 -2.13 6.62; Ti -0.82 -4.34 7.93; Ru -2.97 2.14 -8.31; Ru 8.90 0.02 -1.88; Ru -8.97 0.08 -1.85; N 1.57 -0.39 9.04; Ru -8.94 -2.08 0.23; Ru 8.94 -2.14 0.27; N -5.81 -5.89 4.12; N -1.48 0.28 9.12; N 8.40 3.45 1.80; Ti 4.15 -2.69 7.84; N 8.11 1.75 4.16; Al -1.49 -4.16 -8.18; Ti -7.47 1.43 5.37; Ru -9.05 2.24 0.37; Ti 7.44 -1.60 5.40; N 0.55 2.37 9.02; Ti -4.84 -0.88 7.96; Al 4.49 0.06 -8.22; Al -4.48 0.05 -8.25; N 7.12 4.54 4.15; Al -1.47 4.27 -8.25; N -4.15 -5.33 6.56; Al 1.48 4.27 -8.29; N -0.46 -2.60 9.07; Al 7.44 4.28 -4.02; Al -7.51 -4.16 -4.03; Ru 5.93 4.27 -6.12; Ti -3.83 -3.73 7.90; Ru -6.01 -4.16 -6.14; N 9.45 0.61 1.78; Ti -9.15 0.86 2.90; N -2.49 2.92 8.91; Ti 5.19 2.36 7.92; N 7.38 6.21 1.78; Al 7.41 -2.06 -6.16; N -3.50 -2.06 9.00; N 3.53 1.91 9.04; N 6.79 2.89 6.59; Al 7.45 2.17 -6.16; N 2.49 -3.23 9.03; Al -7.49 -2.05 -6.17; Al -7.48 2.17 -6.16; Ti -5.82 1.94 7.85; Ti 6.12 -0.46 7.85; Al 7.44 6.38 -1.96; Ru 8.92 -2.05 -4.05; Ru 8.91 2.17 -4.02; N 9.10 -1.09 4.15; Ru -8.98 2.16 -4.04; N -4.59 0.80 9.00; N 7.78 0.05 6.61; N 4.46 -1.10 9.13; Al -4.53 -4.16 -8.19; Al 4.42 4.27 -8.22; Ti 4.16 5.16 7.86; N -2.49 -4.83 8.83; Ru 5.94 2.17 -8.28; N 2.46 4.74 8.94; Ru 5.92 -2.04 -8.34; Ru -5.98 2.17 -8.29; Ru 0.09 -0.65 10.44; N 5.80 5.70 6.59; Ru -6.02 -2.05 -8.33; Al -1.47 -2.10 -10.22; Al 1.54 -2.08 -10.27; N -8.13 -1.93 6.56; Al 1.42 2.21 -10.33; Al -1.51 2.20 -10.36; Ti -6.82 -3.11 7.77; N -7.14 -4.76 6.56; Ru 8.92 0.06 -6.14; Ti 9.43 0.57 5.35; Ru -8.96 0.05 -6.13; Ru 2.95 0.14 -10.46; Ti -9.44 -0.80 5.37; Ru -2.91 -0.03 -10.50; Al 7.43 0.07 -8.22; Al -7.44 0.07 -8.23; Ru -0.01 -4.15 -10.30; N -6.48 -1.55 8.91; Ti -7.77 -0.28 7.99; N 5.49 4.09 8.83; N 6.50 1.18 9.01; N -5.49 -4.18 8.84; Ru -0.05 4.30 -10.41; N -9.12 0.87 6.57; Al 4.43 2.20 -10.26; Ti 8.14 1.73 7.79; Al -4.46 2.19 -10.26; Ti -5.82 -5.89 7.84; Al -4.46 -2.07 -10.33; Ru -2.94 -4.17 -10.27; Al 4.50 -2.04 -10.42; Al 7.43 6.38 -6.15; Ru 2.95 4.25 -10.42; Ti 7.17 4.55 7.95; N -7.50 1.48 8.83; Al 7.41 4.29 -8.15; N 7.47 -1.59 9.13; Al -7.53 -4.16 -8.24; Ti 10.40 -2.20 5.38; Ru -5.93 0.05 -10.40; Ru 5.98 -0.50 10.50; Ti 9.11 -1.07 7.89; Ru 8.90 -2.04 -8.25; Ru 8.94 2.20 -8.31; Ru -8.98 2.17 -8.28; Ru -5.94 -4.12 -10.31; Ru 5.89 4.33 -10.32; N -8.44 -3.57 8.94; Al 7.43 -2.04 -10.25; Al 7.38 2.21 -10.30; Al -7.49 2.16 -10.29; N -9.42 -0.86 8.83; Al -7.52 -2.00 -10.48; N -7.43 -6.38 8.89; Ru 8.86 0.10 -10.39; Ru -9.07 0.07 -10.26; Al 7.39 6.45 -10.25"}, "run_times": ["relaxations with the learned potential PET-MAD, which propose the guest's sites, 4 runs (128 to 303 atoms): 149 to 1,183 s each on 16 vCPUs (AMD EPYC, Intel Xeon).", "r²SCAN relaxation, 2 runs (128 to 129 atoms): 155 to 159 s each on 8 vCPUs (AMD EPYC).", "r²SCAN single point, with a search for lower electronic states, in the DFT code, 2 runs (128 to 304 atoms): 33 to 214 s each on one H100.", "r²SCAN single point, with a search for lower electronic states, in the DFT code, 10 runs (129 to 304 atoms): 36 to 265 s each on one H200.", "PBEsol stresses of the perfect crystal, for its lattice, in the DFT code (2 atoms): 5 s on 16 vCPUs (AMD EPYC).", "PBEsol single point, with a search for lower electronic states, in the DFT code, 7 runs (128 to 304 atoms): 21 to 82 s each on one H200.", "RPBE stresses of the perfect crystal, for its lattice, in the DFT code (2 atoms): 5 s on 16 vCPUs (AMD EPYC).", "RPBE single point, with a search for lower electronic states, in the DFT code, 7 runs (128 to 304 atoms): 22 to 82 s each on one H200.", "r²SCAN relaxation, 8 runs (303 to 304 atoms): 582 to 916 s each on 16 vCPUs (AMD EPYC).", "r²SCAN single point, with a search for lower electronic states, in the DFT code (303 atoms): 1,622 s on 32 vCPUs (AMD EPYC).", "r²SCAN relaxation, 8 runs (303 to 304 atoms): 33 to 42 s each on one H200.", "r²SCAN relaxation (304 atoms): 763 s on 32 vCPUs (AMD EPYC).", "r²SCAN relaxation (303 atoms): 44 s on one H100.", "PBEsol single point, with a search for lower electronic states, in the DFT code (304 atoms): 74 s on one H100.", "RPBE single point, with a search for lower electronic states, in the DFT code (304 atoms): 78 s on one H100."]}